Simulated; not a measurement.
{"material": "amorphous SiO₂/largely crystalline HfO₂ with an oxide layer of 50% In and 50% La, at 10.9×10¹⁴ cations/cm²", "family": "thinner and thicker dipole layers between amorphous silica and largely crystalline hafnia", "design": {"dopant": "In", "codopant": "La", "share": 50, "cations": 12}, "added_cations_1e14_per_cm2": {"In": 5.44, "La": 5.44}, "method": "Learned potentials made this structure. NEP89 quenched the two films, and PET-MAD relaxed them, and then, with every mass set to 25 u, melted the middle of the stack at 5000 K, held it at 3200 K for 4.5 ps, cooled it to 1400 K in 9 ps and then to 100 K, and relaxed it. r²SCAN at 500 eV (PAW, Γ point, dipole correction) then relaxed it for up to 12 steps, towards 0.12 eV/Å. Atoms tagged 0 stayed where the potentials put them, and those tagged 2 moved as one body. The undoped stacks' and crystalline oxides' values were calculated beforehand in the DFT code, with the same PAW files. A threshold shift is the vacuum step of a blank, which is the same stack with a layer of HfO₂, less this stack's. The blank's layer has as many cations as this one. What HSE06 adds to the blank is taken from a blank with eight. No cell was tested for whether bonds still join the silica to the hafnia.", "check_against_measurements": "At this dose the method failed its check. With La, Al and Y, mean shifts from the blank were 0.37 V off, where predicting no shift gives 0.29, though the three came out in the measured order. From the stack with no layer, which wasn't the check's zero, they were 0.20 V off. The measured values were interpolated or scaled from other doses, and the other elements and quantities are unchecked at this one. No measured shift was compared for In. Measured with La alone, in other stacks: −55 mV for each 10¹⁴/cm² (Suarez-Segovia et al., IEEE Electron Device Letters), and −0.35 V from a cap of unknown dose (Sato et al., VLSI Symposium 2008).", "limits": "There is no silicon channel, gate metal or fixed charge, and the layer was put at the interface by hand. The potentials have no explicit long-range electrostatics. PET-MAD's energies favour large dipoles more than r²SCAN's do, so it probably exaggerates differences between layers. The slab's free faces can set its gap. The melt's height is fixed by an assumed volume for each oxide, which the added thickness mostly repeats.", "note": "This is one small glass. Its step scatters from glass to glass by 0.6 to 1.2 V, depending on the layer, so only the mean of many is a prediction. A state's shares are as the DFT code divides it among the atoms, and another division would give other shares.", "zero_of_the_shifts": "The blank only adds HfO₂ to HfO₂, which should shift nothing, yet its vacuum step lies 0.41 ± 0.05 V from that of the stack with no layer, for an unknown cause. So the zero of these shifts is unsure by about that much, and those from the blank were mostly more negative than the measured ones.", "threshold_shift_of_all_cells_V": {"mean": -0.712, "standard_error": 0.066, "cells": 126, "mean_from_the_stack_with_no_layer": -0.309}, "r2SCAN": {"vacuum_step_hafnia_less_silica_eV": -1.125, "slab_gap_eV": 3.597, "highest_filled_state_shares": {"O": 0.93, "Si": 0.0, "Hf": 0.01, "In": 0.01, "La": 0.04}, "lowest_empty_state_shares": {"O": 0.56, "Si": 0.04, "Hf": 0.07, "In": 0.28, "La": 0.05}, "threshold_shift_V": -0.623, "largest_force_left_eV_per_angstrom": 0.149, "dopants": {"In": {"effective_coordination_number": 5.12, "oxygen_bond_angstrom": 2.142, "share_of_its_oxygens_on_Si": 0.36, "share_of_its_oxygens_on_Hf": 0.61}, "La": {"effective_coordination_number": 5.97, "oxygen_bond_angstrom": 2.47, "share_of_its_oxygens_on_Si": 0.44, "share_of_its_oxygens_on_Hf": 0.56}}, "Si_O_Si_bridges": 40, "oxygens_on_one_Si": 16, "O_O_bonds": 0}, "structure_from_the_learned_potentials": {"cell_angstrom": [10.5, 10.5, 31.0], "elements": "O Si O O O Si Si Si Si O O Si O O O O Si O O O O O O Si O Si O O O O O Si O O O O Si O O Si O O Si O Si Si O O O Si Si Si Si O Si Si O Si O O O Si Si O O O O O O O O O O Hf O O O Hf Hf Hf O O O Hf O O O O Hf Hf Hf Hf O Hf Hf O O O O O Hf Hf O O O Hf Hf Hf O O O O O O O Hf O O O O O O O Hf O O Hf Hf Hf O O Hf O O O O Hf O O O O O O Hf O In O La O O O In O O O In O La O O In La In O O La In O O O O La O La", "tags": "100111011111110000011000110101110111101010111000010100011101000001110001222211122121211111112122112221212221222211121112211212122111221122112212111111111111111111111111111111", "positions_angstrom": [[7.098, 7.216, 10.697], [4.524, 10.298, 6.106], [1.972, 4.996, 6.652], [6.392, 9.243, 12.166], [2.387, 6.138, 12.153], [0.737, 2.338, 11.59], [3.104, 3.962, 7.222], [0.553, 0.812, 16.771], [6.977, 10.115, 13.339], [1.112, 8.896, 10.269], [10.264, 7.81, 14.394], [1.911, 10.128, 11.029], [0.013, 3.451, 10.581], [8.018, 2.589, 10.632], [4.598, 0.019, 7.744], [3.506, 0.895, 5.443], [0.924, 6.164, 7.118], [7.426, 4.479, 6.499], [9.435, 8.549, 8.816], [2.787, 7.823, 14.768], [7.572, 0.88, 12.472], [1.912, 10.171, 7.048], [0.801, 6.593, 8.687], [9.848, 1.529, 6.45], [4.853, 7.747, 16.555], [8.664, 7.775, 14.343], [3.828, 8.836, 5.882], [9.875, 1.649, 12.287], [4.62, 3.964, 6.555], [1.719, 2.88, 12.7], [4.577, 5.687, 10.451], [0.122, 7.773, 9.64], [3.237, 8.404, 8.401], [3.344, 10.307, 10.252], [4.649, 4.971, 12.954], [4.682, 7.513, 12.047], [5.839, 8.166, 11.109], [7.57, 10.186, 7.7], [8.409, 4.995, 11.333], [2.565, 8.672, 6.926], [8.085, 9.326, 14.205], [9.697, 3.078, 6.857], [8.386, 6.598, 11.446], [7.842, 6.979, 15.5], [3.977, 6.036, 11.921], [2.15, 1.126, 6.326], [9.974, 0.565, 7.764], [9.91, 5.659, 6.734], [6.497, 2.114, 7.086], [4.673, 4.314, 9.605], [7.138, 0.727, 6.516], [8.634, 1.245, 11.304], [8.919, 4.444, 7.205], [8.658, 4.427, 8.824], [4.135, 9.626, 9.029], [8.967, 3.892, 10.3], [5.417, 8.919, 9.748], [3.428, 7.122, 16.113], [6.092, 4.233, 8.702], [1.235, 1.079, 10.691], [2.488, 2.455, 7.222], [8.942, 10.105, 8.582], [6.124, 3.7, 7.158], [1.508, 7.546, 6.444], [8.492, 1.073, 5.671], [8.173, 6.931, 13.018], [8.786, 0.151, 10.136], [9.83, 7.101, 10.906], [3.309, 4.565, 8.688], [6.03, 0.002, 5.57], [0.724, 1.404, 5.593], [4.687, 3.051, 10.582], [3.6, 2.822, 23.739], [5.35, 3.938, 24.02], [0.103, 5.349, 23.538], [5.343, 5.309, 25.489], [6.954, 6.947, 19.524], [7.186, 0.138, 21.496], [7.141, 5.528, 21.38], [7.103, 1.356, 25.13], [7.1, 0.099, 23.548], [5.272, 4.161, 21.865], [1.849, 0.059, 25.502], [5.107, 2.938, 20.235], [7.097, 8.073, 23.731], [5.385, 9.364, 21.915], [1.883, 9.798, 21.78], [8.736, 1.32, 21.656], [7.781, 0.089, 17.881], [3.729, 0.14, 21.397], [0.196, 5.608, 21.239], [1.802, 2.85, 19.4], [3.588, 5.349, 23.539], [7.167, 3.511, 17.839], [8.853, 3.937, 24.023], [8.846, 5.312, 25.49], [1.836, 4.316, 21.865], [3.889, 9.439, 19.824], [8.855, 0.06, 25.5], [5.35, 0.06, 25.503], [5.347, 9.19, 24.03], [3.491, 5.609, 21.407], [3.597, 0.098, 23.546], [2.274, 7.052, 17.268], [0.102, 2.822, 23.741], [3.593, 6.6, 25.124], [1.85, 3.94, 24.027], [10.48, 0.102, 21.432], [0.102, 0.1, 23.542], [0.096, 8.074, 23.734], [5.354, 2.502, 25.55], [1.842, 7.753, 25.554], [10.345, 9.596, 19.722], [6.995, 9.647, 19.754], [5.57, 1.357, 21.343], [3.601, 1.353, 25.13], [8.848, 6.628, 21.376], [7.377, 3.703, 13.774], [0.028, 6.769, 19.342], [1.853, 2.502, 25.557], [5.348, 7.75, 25.552], [1.22, 1.482, 18.088], [6.033, 10.349, 17.102], [7.095, 6.603, 25.119], [4.025, 6.719, 19.479], [7.093, 5.348, 23.534], [5.25, 1.273, 15.9], [8.848, 9.19, 24.026], [0.102, 1.351, 25.13], [8.861, 4.23, 21.883], [8.86, 4.118, 16.95], [5.383, 8.073, 20.226], [7.104, 2.823, 23.736], [8.843, 7.752, 25.551], [2.158, 4.014, 17.635], [1.875, 6.816, 21.245], [1.846, 9.19, 24.027], [3.596, 8.073, 23.74], [3.385, 0.889, 15.362], [0.756, 4.978, 14.991], [1.847, 5.31, 25.5], [8.851, 2.503, 25.557], [8.798, 9.32, 21.907], [0.096, 6.604, 25.124], [9.413, 0.728, 16.841], [8.858, 8.089, 19.832], [5.901, 0.436, 14.195], [1.856, 8.338, 19.229], [3.746, 5.531, 15.785], [3.52, 4.23, 19.867], [4.912, 3.057, 14.932], [4.046, 5.009, 17.919], [3.313, 1.76, 20.294], [0.724, 1.832, 15.483], [8.351, 8.619, 17.772], [9.152, 2.844, 20.369], [5.152, 2.895, 18.154], [0.295, 5.448, 17.336], [2.008, 9.852, 12.61], [7.144, 2.129, 16.372], [1.288, 6.57, 13.789], [9.029, 2.666, 15.02], [6.776, 7.356, 17.304], [6.153, 5.261, 17.262], [0.558, 1.828, 20.667], [2.495, 3.315, 14.877], [2.196, 9.872, 14.647], [6.966, 4.088, 19.891], [1.192, 9.856, 16.457], [0.148, 4.199, 19.639], [5.393, 6.692, 21.678], [5.663, 2.704, 12.551], [7.88, 1.842, 19.011], [6.091, 5.299, 14.743]]}, "structure_after_r2SCAN": {"cell_angstrom": [10.5, 10.5, 31.0], "elements": "O Si O O O Si Si Si Si O O Si O O O O Si O O O O O O Si O Si O O O O O Si O O O O Si O O Si O O Si O Si Si O O O Si Si Si Si O Si Si O Si O O O Si Si O O O O O O O O O O Hf O O O Hf Hf Hf O O O Hf O O O O Hf Hf Hf Hf O Hf Hf O O O O O Hf Hf O O O Hf Hf Hf O O O O O O O Hf O O O O O O O Hf O O Hf Hf Hf O O Hf O O O O Hf O O O O O O Hf O In O La O O O In O O O In O La O O In La In O O La In O O O O La O La", "tags": "100111011111110000011000110101110111101010111000010100011101000001110001222211122121211111112122112221212221222211121112211212122111221122112212111111111111111111111111111111", "positions_angstrom": [[7.304, 7.438, 10.61], [4.524, 10.298, 6.106], [1.972, 4.996, 6.652], [6.37, 9.482, 12.057], [2.501, 6.538, 11.851], [0.839, 2.439, 11.398], [3.104, 3.962, 7.222], [0.597, 1.114, 16.513], [6.892, 10.272, 13.333], [1.14, 9.027, 10.07], [10.294, 8.209, 14.197], [1.865, 10.284, 10.835], [0.058, 3.602, 10.522], [8.079, 2.655, 10.666], [4.598, 0.019, 7.744], [3.506, 0.895, 5.443], [0.924, 6.164, 7.118], [7.426, 4.479, 6.499], [9.435, 8.549, 8.816], [2.763, 8.343, 14.35], [7.75, 0.969, 12.579], [1.912, 10.171, 7.048], [0.801, 6.593, 8.687], [9.848, 1.529, 6.45], [5.021, 8.041, 15.891], [8.715, 7.955, 14.263], [3.828, 8.836, 5.882], [10.023, 1.716, 12.158], [4.62, 3.964, 6.555], [1.897, 2.948, 12.448], [4.68, 5.777, 10.325], [0.177, 7.825, 9.597], [3.237, 8.404, 8.401], [3.374, 10.381, 10.217], [4.444, 4.908, 12.769], [5.054, 7.381, 12.139], [5.979, 8.248, 11.1], [7.57, 10.186, 7.7], [8.484, 5.138, 11.282], [2.565, 8.672, 6.926], [7.868, 9.376, 14.258], [9.697, 3.078, 6.857], [8.512, 6.734, 11.406], [8.133, 6.995, 15.438], [4.04, 6.117, 11.771], [2.15, 1.126, 6.326], [9.974, 0.565, 7.764], [9.91, 5.659, 6.734], [6.497, 2.114, 7.086], [4.684, 4.345, 9.574], [7.138, 0.727, 6.516], [8.702, 1.293, 11.3], [8.919, 4.444, 7.205], [8.658, 4.427, 8.824], [4.135, 9.626, 9.029], [8.994, 3.969, 10.303], [5.38, 8.875, 9.75], [3.514, 7.553, 15.546], [6.092, 4.233, 8.702], [1.252, 1.233, 10.383], [2.488, 2.455, 7.222], [8.942, 10.105, 8.582], [6.124, 3.7, 7.158], [1.508, 7.546, 6.444], [8.492, 1.073, 5.671], [8.22, 7.085, 12.957], [8.77, 0.182, 10.132], [10.005, 7.214, 10.969], [3.309, 4.565, 8.688], [6.03, 0.002, 5.57], [0.724, 1.404, 5.593], [4.665, 3.082, 10.536], [3.6, 3.281, 23.225], [5.35, 4.398, 23.506], [0.103, 5.808, 23.025], [5.343, 5.768, 24.975], [6.923, 7.338, 19.075], [7.214, 0.671, 20.997], [7.121, 5.958, 20.863], [7.102, 1.814, 24.616], [7.1, 0.558, 23.034], [5.28, 4.622, 21.351], [1.849, 0.518, 24.988], [5.081, 3.347, 19.745], [7.097, 8.532, 23.217], [5.386, 9.842, 21.426], [1.878, 10.258, 21.266], [8.773, 1.81, 21.26], [7.747, 0.444, 17.482], [3.72, 0.607, 20.907], [0.199, 6.088, 20.732], [1.795, 3.403, 18.989], [3.588, 5.808, 23.025], [7.105, 3.778, 17.394], [8.853, 4.396, 23.509], [8.846, 5.771, 24.976], [1.855, 4.739, 21.284], [3.904, 9.926, 19.333], [8.855, 0.519, 24.986], [5.35, 0.519, 24.989], [5.347, 9.649, 23.516], [3.507, 6.091, 20.903], [3.597, 0.557, 23.032], [2.486, 7.428, 16.823], [0.102, 3.281, 23.227], [3.593, 7.06, 24.61], [1.85, 4.399, 23.513], [10.495, 0.583, 20.933], [0.102, 0.559, 23.028], [0.096, 8.533, 23.22], [5.354, 2.961, 25.036], [1.842, 8.212, 25.04], [10.333, 10.103, 19.213], [7.034, 10.016, 19.346], [5.545, 1.814, 20.891], [3.601, 1.812, 24.616], [8.844, 7.07, 20.874], [7.328, 3.87, 13.546], [0.051, 7.246, 18.835], [1.853, 2.961, 25.043], [5.348, 8.209, 25.038], [1.272, 2.014, 17.662], [5.936, 10.534, 16.887], [7.095, 7.062, 24.605], [4.012, 7.233, 19.053], [7.093, 5.807, 23.021], [5.143, 1.595, 15.898], [8.848, 9.649, 23.512], [0.102, 1.81, 24.616], [8.826, 4.681, 21.378], [8.837, 4.307, 16.552], [5.399, 8.569, 19.779], [7.104, 3.282, 23.222], [8.843, 8.211, 25.037], [2.1, 4.526, 17.172], [1.873, 7.262, 20.777], [1.846, 9.649, 23.513], [3.595, 8.532, 23.226], [3.364, 1.272, 15.134], [0.778, 5.379, 14.559], [1.847, 5.769, 24.987], [8.851, 2.962, 25.043], [8.812, 9.798, 21.396], [0.096, 7.063, 24.61], [9.476, 1.06, 16.558], [8.884, 8.551, 19.381], [5.798, 0.654, 14.081], [1.854, 8.86, 18.667], [3.721, 5.958, 15.19], [3.584, 4.712, 19.313], [4.961, 3.376, 14.849], [3.88, 5.693, 17.447], [3.274, 2.264, 19.889], [0.784, 1.84, 15.022], [8.354, 8.984, 17.33], [9.141, 3.291, 19.883], [5.196, 2.9, 17.716], [0.132, 5.881, 16.811], [1.779, 10.064, 12.413], [7.206, 2.182, 16.08], [1.302, 7.03, 13.405], [9.024, 2.78, 14.658], [6.794, 7.661, 16.937], [6.028, 5.522, 16.879], [0.546, 2.321, 20.191], [2.544, 3.696, 14.592], [2.054, 10.379, 14.413], [6.943, 4.484, 19.364], [1.296, 10.146, 16.407], [0.099, 4.685, 19.14], [5.398, 7.165, 21.22], [5.59, 2.7, 12.52], [7.807, 2.148, 18.701], [6.083, 5.586, 14.377]]}, "run_times": ["melt and quench of 2 cells with the learned potential PET-MAD, 64 runs (174 atoms): 2,218 to 4,965 s each on 4 vCPUs (AMD EPYC, Intel Xeon).", "r²SCAN relaxation, 128 runs (174 atoms): 149 to 1,180 s each on 16 vCPUs (AMD EPYC, Intel Xeon).", "HSE06 single point, 4 runs (174 atoms): 470 to 795 s each on 16 vCPUs (AMD EPYC, Intel Xeon)."]}